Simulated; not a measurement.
{"formula": "AgMn3Cr8S16", "space_group": "R3m", "property": "magnetic moments under pressure", "method": {"name": "r²SCAN, from cells of slightly less and more volume with the shape and atoms relaxed, at 0 K", "program": "dft", "known_error": "In our tests of r²SCAN on three strongly magnetic metals, the net moment's fall with pressure was within 12% of the measured one in two of them, but three times too small in YFe₂, and in 29 crystals whose d ln m/d ln V was 1 or more, another meta-GGA found no magnetic order in half, and typically differed by a factor of two in the rest."}, "notes": ["r²SCAN can give V, Cr or Mn moments that are too large, or that the real metal lacks, and may then make it far too soft. In one test, on ten metals in which a third or more of the atoms were of those elements and had at least 1 μB, three bulk moduli were 24 to 43% below the measured ones, and the rest within 18%.", "The remaining notes are on the crystal's structure and ground state.", "Without a U, r²SCAN can turn an insulating sulfide or selenide with moments into a metal, as r²SCAN did GaV₄S₈ in our tests, though most such metals had no gap in HSE06 either.", "r²SCAN can give a metal moments that are too large, or that the real one lacks, and can choose the wrong order."], "caution": "The crystal's structure or ground state is in some doubt; see the notes after the results.", "values": {"log_moment_slope_with_log_volume": 0.34, "hydrostatic_bulk_modulus_GPa": 90.2}, "structure": {"cell": {"a": 7.162, "c": 35.079}, "sites": [["Ag", "3a", 0, 0, 0.0001], ["Mn", "3a", 0, 0, 0.1252], ["Mn", "3a", 0, 0, 0.5006], ["Mn", "3a", 0, 0, 0.6257], ["Cr", "3a", 0, 0, 0.3141], ["Cr", "3a", 0, 0, 0.8126], ["Cr", "9b", 0.1651, 0.8349, 0.3961], ["Cr", "9b", 0.1661, 0.8339, 0.8961], ["S", "3a", 0, 0, 0.1931], ["S", "3a", 0, 0, 0.4332], ["S", "3a", 0, 0, 0.6935], ["S", "3a", 0, 0, 0.9302], ["S", "9b", 0.1522, 0.8478, 0.2695], ["S", "9b", 0.1524, 0.8476, 0.7695], ["S", "9b", 0.181, 0.819, 0.5227], ["S", "9b", 0.1853, 0.8147, 0.0241]], "relaxed_in": "r²SCAN", "starting_structure": "a guess, made by putting other elements into another crystal's structure, and relaxing or resizing it with learned potentials"}, "ground_state": {"method": "r²SCAN", "program": "dft", "energy_above_hull_meV_per_atom": 0, "magnetic_order": "ferromagnetic"}, "notes_on_the_results": {"notes": ["With 2% less and more volume (steps of 0.02 in ln V), and the shape and atoms relaxed, in the same magnetic order, the pressure changes by +1.88 and −1.72 GPa, which is a bulk modulus of 90.2 GPa. Each 1% of volume changes a by 0.33% and c by 0.34%.", "The integral of the spin density's size, which is 1.50 μB per atom, changes by −0.67% when squeezed and by +0.68% when stretched, so d ln m/d ln V is 0.34. The net moment doesn't change.", "The remaining notes are on the crystal's structure and ground state.", "The Mn ions lie on a symmetry axis and, by a rough count from the net moment, may have their d level partly filled, and no run started from a Jahn–Teller distortion that alternates from ion to ion. So r²SCAN could have missed a gap that needs such a distortion, or an order of the orbitals or charges.", "The ground state's Fermi level lies about 0.2 eV below a gap of about 1.1 eV, with 1 hole between them for every 28 atoms."]}, "run_times": {"this_property": ["r²SCAN relaxation in a fixed cell, 5 runs (28 atoms, 196 k-points, spin-polarised): from 52 s (1 step) to 2.1 min (4 steps) on 16 vCPUs (AMD EPYC), summing to 7.3 min."]}}